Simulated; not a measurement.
{"conductor": "MoSi2 (C11b)", "boundary": "(111)[1-10] symmetric tilt boundary", "disorientation_deg": 32, "series": ["The resistance of grain boundaries in MoSi2 (C11b): symmetric tilt about [1-10]", "The resistance of grain boundaries in MoSi2 (C11b): twins by 180° about the boundary's normal", "The resistance of the (111)[1-10] symmetric tilt boundary in C11b conductors"], "method": "Landauer transmission at zero bias between two semi-infinite perfect crystals, from plane-wave PAW DFT in our DFT code, in r²SCAN, PBEsol and LAK (the meta-GGA of Lebeda, Aschebrock and Kümmel), all on one structure. The junction's potential comes from a slab of 187 atoms, with about 25 Å or more of each crystal, k-points that span 38 Å or more, a Gaussian smearing of 0.1 eV and no search for lower electronic states. In r²SCAN and PBEsol the program then solved that slab again with Fermi–Dirac occupations at 300 K, on k-points that it chose for an error of 1% in the resistance (612 inequivalent ones in r²SCAN, where the table of runs counts the first run's). Each crystal's potential comes from a bulk run of its own. The plane waves fade out smoothly around 450 eV in r²SCAN, 300 eV in PBEsol and 570 eV in LAK. The conductance per area, G, is averaged over the electrons' energies at 300 K, with the atoms at rest, and is summed over 1,361 inequivalent k-points in r²SCAN, which the program refined. With G₁ and G₂ the perfect crystals' ballistic conductances, the specific resistance is 1/G − (1/G₁ + 1/G₂)/2, a formula that takes the arriving electrons' directions to be randomised. 1 fΩ m² is 10⁻¹⁵ Ω m². In LAK we left out the program's second self-consistent run, at 300 K and on refined k-points.", "structure_found_by": "The clean boundary is flat, ordered and at 0 K. 1,228 trials on interatomic potentials, ranked by the learned potential PET-MAD, proposed its forms, at the crystal's own composition. r²SCAN relaxed the best in a periodic bicrystal, whose boundaries are about 12 Å apart, and this is the lowest that ended soundly, or the simplest that ties with it. It was then set between two perfect crystals at r²SCAN's lattice, which were held at the offset of that bicrystal's grains, and r²SCAN relaxed the 18 Å between them again, in a slab with about 7 Å or more of each.", "tests": "On 15 ordered grain boundaries in 11 conductors, 25 Å of each crystal in the slab changed the resistance by at most 0.5%. Relaxing a region about 10 Å thicker around each of those boundaries changed its resistance by at most 2%. As a second code, SIESTA with TBtrans repeated 200 of our smaller ordered boundaries in PBEsol, on the same structures and by the same formula. Of those, 95 had a guest, and 183 were drawn at random. It gave no result on 2 more. Our DFT code's whole resistance differed from SIESTA's by a median 1.3%, and by at most 20%.", "lab_check": "We found no usable measurement of the resistance of a boundary or fault in such a compound. On elemental metals' clean boundaries this method missed its lab check, as in earlier studies, since real polycrystals resisted up to several times as much.", "doubts": ["Some of these results are doubtful; see the notes after them."], "results": {"r²SCAN": {"specific_resistance_fOhm_m2": 14.0, "conductance_per_fOhm_m2": 0.04507, "perfect_crystal's_ballistic_conductance_per_fOhm_m2": 0.122, "percent_of_channels_reflected": 63.0, "program's_estimate_of_the_k_sum's_error_in_the_conductance_percent": 0.8}, "PBEsol": {"specific_resistance_fOhm_m2": 13.7, "conductance_per_fOhm_m2": 0.04724, "perfect_crystal's_ballistic_conductance_per_fOhm_m2": 0.133, "percent_of_channels_reflected": 64.5, "program's_estimate_of_the_k_sum's_error_in_the_conductance_percent": 0.7}, "LAK": {"specific_resistance_fOhm_m2": 14.9, "conductance_per_fOhm_m2": 0.04176, "perfect_crystal's_ballistic_conductance_per_fOhm_m2": 0.11, "percent_of_channels_reflected": 62.1, "program's_estimate_of_the_k_sum's_error_in_the_conductance_percent": 1.0}}, "range_across_methods_as_percent_of_their_mean": 8.5, "resistivity_that_one_such_boundary_across_a_line_every_10_nm_would_add_uOhm_cm": {"r²SCAN": 140, "PBEsol": 137, "LAK": 149}, "copper_calculated_likewise": {"boundary": "Σ5 (210)[001] symmetric tilt boundary", "specific_resistance_fOhm_m2": {"r²SCAN": 0.142, "PBEsol": 0.14, "LAK": 0.146}, "this_boundary's_over_that": {"r²SCAN": 99, "PBEsol": 98, "LAK": 100}}, "the_boundary": {"about": "In r²SCAN, for the clean boundary in the periodic bicrystal. A bond joins unlike atoms within 3.28 Å. An atom is disturbed if its neighbours lie, as a root mean square, over a tenth of the shortest bond from their places in either grain.", "lattice_constants_A": [3.202, 3.202, 7.818], "energy_J_m2": 2.078, "excess_volume_A3_per_A2": 0.29, "repeat's_area_A2": 36.9, "the_boundary's_plane_is": "no mirror or glide plane", "disturbed_atoms_per_nm2": 38.0, "net_bonds_missing_per_nm2": 13.6, "shortest_distances_A": {"bicrystal": {"Mo–Mo": 3.14, "Mo–Si": 2.42, "Si–Si": 2.37}, "bulk": {"Mo–Mo": 3.2, "Mo–Si": 2.6, "Si–Si": 2.58}}}, "its_electrons": {"method": "r²SCAN", "percent_reflected_at_0.15_eV_below_the_Fermi_level_at_it_and_0.15_eV_above": [60, 63, 63], "least_and_most_Bader_charge_e": {"between_the_crystals": {"Mo": [0.12, 0.28], "Si": [-0.15, -0.01]}, "in_the_lower_crystal": {"Si": -0.08, "Mo": 0.16}}}, "structure": {"repeat_in_the_plane_A": [[4.528, 0.0, 0.0], [-2.264, 8.1394, 0.0]], "lower_crystal": {"fills_the_heights_below_A": 3.199, "vectors_A": [[-4.528, 0.0, 0.0], [2.264, -8.1394, 0.0], [2.264, -3.7548, 1.0873]], "atoms_A": [["Mo", 2.795, 5.022, 5.553], ["Si", 2.795, 2.504, 6.282], ["Si", 2.795, 0.03, 6.999]]}, "atoms_between_A": [["Mo", 0.531, 4.389, 3.372], ["Si", 2.795, 3.147, 3.734], ["Si", 0.531, 1.874, 4.112], ["Mo", 2.795, 0.632, 4.458], ["Si", -1.732, 7.53, 4.826], ["Si", 0.532, 6.256, 5.198], ["Mo", 2.796, 5.012, 5.543], ["Si", 0.532, 3.769, 5.913], ["Si", 2.795, 2.501, 6.282], ["Mo", 0.531, 1.259, 6.627], ["Si", 2.796, 0.022, 7.005], ["Si", -1.727, 6.877, 7.374], ["Mo", 0.533, 5.631, 7.699], ["Si", 2.796, 4.4, 8.119], ["Si", 0.534, 3.136, 8.465], ["Mo", 2.792, 1.896, 8.807], ["Si", 0.513, 0.61, 9.197], ["Si", 0.547, 7.457, 9.498], ["Mo", -1.717, 6.255, 9.815], ["Si", 0.547, 5.006, 10.364], ["Si", 2.824, 3.843, 10.756], ["Mo", 0.526, 2.478, 10.945], ["Si", 2.623, 1.1, 11.181], ["Si", -1.703, 7.923, 11.909], ["Mo", 0.575, 6.865, 11.972], ["Si", 1.784, 3.224, 12.987], ["Si", 3.951, 1.791, 13.012], ["Mo", -0.562, 4.299, 13.433], ["Si", 1.793, 5.616, 13.78], ["Si", -0.603, 6.888, 14.113], ["Mo", 1.748, 8.124, 14.62], ["Si", 1.736, 1.213, 14.922], ["Si", -0.523, 2.515, 15.32], ["Mo", 1.737, 3.734, 15.609], ["Si", -0.527, 4.992, 15.927], ["Si", 1.724, 6.231, 16.346], ["Mo", -0.534, 7.487, 16.716], ["Si", 3.995, 0.59, 17.086], ["Si", 1.735, 1.873, 17.442], ["Mo", -0.529, 3.118, 17.818], ["Si", 1.733, 4.351, 18.15], ["Si", -0.53, 5.628, 18.523], ["Mo", 1.734, 6.866, 18.896], ["Si", -0.53, 8.102, 19.244], ["Si", 3.997, 1.245, 19.619], ["Mo", 1.733, 2.484, 19.977], ["Si", -0.531, 3.726, 20.337], ["Si", 1.733, 5.001, 20.706], ["Mo", -0.531, 6.24, 21.065]], "upper_crystal": {"fills_the_heights_above_A": 21.241, "vectors_A": [[4.528, 0.0, 0.0], [-2.264, 8.1394, 0.0], [-2.264, 3.7548, 1.0873]], "atoms_A": [["Mo", -0.531, 3.118, 17.8], ["Si", -0.531, 5.636, 18.529], ["Si", -0.531, 8.109, 19.246]]}}, "notes_on_the_results": {"doubts": ["In r²SCAN, PBEsol and LAK: a crystal has few channels. "]}, "run_times": ["r²SCAN relaxation between two leads, in our DFT code (87 atoms): 11 s on one H200.", "r²SCAN transmission in our DFT code (187 atoms): 3,137 s on one H200.", "PBEsol transmission in our DFT code (187 atoms): 732 s on one H200.", "transmission in our DFT code, with no result as it passed its time limit: 7,204 s on one H200.", "transmission in our DFT code, with no result as it passed its time limit: 36,004 s on 32 vCPUs (AMD EPYC).", "LAK transmission in our DFT code (187 atoms): 200 s on one H200."]}